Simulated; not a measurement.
{"material": "amorphous SiO₂/largely crystalline HfO₂ with an oxide layer of 75% Lu and 25% Ga", "family": "dipole layers between amorphous silica and largely crystalline hafnia", "design": {"dopant": "Ga", "codopant": "Lu", "share": 75}, "added_cations_1e14_per_cm2": {"Ga": 1.81, "Lu": 5.44}, "method": "Learned potentials made this structure. NEP89 quenched the two films, and PET-MAD relaxed them, and then, with every mass set to 25 u, melted the middle of the stack at 5000 K, held it at 3200 K for 4.5 ps, cooled it to 1400 K in 9 ps and then to 100 K, and relaxed it. r²SCAN at 500 eV (PAW, Γ point, dipole correction) then relaxed it for up to 12 steps, towards 0.12 eV/Å. Atoms tagged 0 stayed where the potentials put them, and those tagged 2 moved as one body. The undoped stacks' and crystalline oxides' values were calculated beforehand in the DFT code, with the same PAW files. A threshold shift is the vacuum step of a blank, which is the same stack with a layer of HfO₂, less this stack's.", "check_against_measurements": "This method missed its check: for six elements, differences between mean shifts were 0.32 V off, where 0.25 was allowed and predicting no change gives 0.44. That supports a large change's direction, and not its size. The other quantities are unchecked. No measured shift was compared for Ga. No measured shift was compared for Lu.", "limits": "There is no silicon channel, gate metal or fixed charge, and the layer was put at the interface by hand. The potentials have no explicit long-range electrostatics. PET-MAD's energies favour large dipoles more than r²SCAN's do, so it probably exaggerates differences between layers. The slab's free faces can set its gap. The melt's height is fixed by an assumed volume for each oxide, which the added thickness mostly repeats.", "note": "This is one small glass. Its step scatters from glass to glass by 0.6 to 1.2 V, depending on the layer, so only the mean of many is a prediction. A state's shares are as the DFT code divides it among the atoms, and another division would give other shares.", "zero_of_the_shifts": "The blank only adds HfO₂ to HfO₂, which should shift nothing, yet its vacuum step lies 0.26 ± 0.05 V from that of the stack with no layer, for an unknown cause. So the zero of these shifts is unsure by about that much, and those from the blank were mostly more negative than the measured ones. This layer's mean shift is negative from the blank and positive from the stack with no layer, so the calculation doesn't show which way it moves a threshold.", "threshold_shift_of_all_cells_V": {"mean": -0.138, "standard_error": 0.07, "cells": 128, "mean_from_the_stack_with_no_layer": 0.127}, "r2SCAN": {"vacuum_step_hafnia_less_silica_eV": -0.78, "slab_gap_eV": 4.266, "highest_filled_state_shares": {"O": 0.94, "Si": 0.0, "Hf": 0.05, "Lu": 0.0, "Ga": 0.0}, "lowest_empty_state_shares": {"O": 0.47, "Si": 0.01, "Hf": 0.49, "Lu": 0.02, "Ga": 0.01}, "threshold_shift_V": -0.804, "largest_force_left_eV_per_angstrom": 0.118, "dopants": {"Ga": {"effective_coordination_number": 3.96, "oxygen_bond_angstrom": 1.83, "share_of_its_oxygens_on_Si": 0.29, "share_of_its_oxygens_on_Hf": 0.43}, "Lu": {"effective_coordination_number": 5.41, "oxygen_bond_angstrom": 2.22, "share_of_its_oxygens_on_Si": 0.53, "share_of_its_oxygens_on_Hf": 0.57}}, "Si_O_Si_bridges": 40, "oxygens_on_one_Si": 16, "O_O_bonds": 0}, "structure_from_the_learned_potentials": {"cell_angstrom": [10.5, 10.5, 29.0], "elements": "O O Si O O O O Si O O O Si O O O Si O Si Si O O O O O O O Si O Si Si O O O Si O O Si O Si O Si O O O O Si O O Si O Si O O O O Si O O Si O O Si Si O O Si Si O Si Si O O O Hf O Hf O Hf Hf Hf Hf Hf O O O O O Hf O O O O O O O Hf O Hf O Hf O Hf O O Hf O Hf O Hf O O O Hf O O O O Hf O O O O O Hf O Hf Hf O O O Hf O Hf O O O O Hf O Hf O O O O Lu Lu O Lu O Ga O O O O Lu O O Ga O O O Lu Lu O", "tags": "01110110011110011111010011011001010100000110011000001100011110110000110111122212122222121112121122212221112212111122212212121121121111112222212111111111111111111111", "positions_angstrom": [[8.967, 6.445, 8.331], [5.82, 7.136, 12.54], [3.514, 4.747, 13.709], [4.812, 6.732, 10.019], [9.405, 0.626, 8.218], [6.733, 3.534, 13.162], [9.245, 4.943, 10.48], [9.169, 3.607, 6.462], [5.308, 5.463, 5.504], [7.977, 2.522, 10.983], [4.076, 10.334, 16.301], [7.894, 5.745, 11.045], [3.819, 5.606, 12.343], [7.286, 8.563, 8.095], [1.901, 3.538, 7.744], [5.52, 9.633, 16.539], [8.373, 10.316, 10.769], [2.052, 4.29, 9.177], [9.596, 10.372, 9.675], [2.716, 9.519, 9.815], [4.008, 9.13, 7.584], [3.642, 4.654, 9.253], [6.119, 5.39, 7.936], [0.86, 5.498, 9.005], [6.598, 10.443, 15.677], [5.518, 8.029, 16.196], [3.455, 10.267, 8.58], [1.903, 4.329, 13.643], [2.762, 9.561, 11.434], [6.698, 5.622, 6.385], [3.082, 10.198, 5.422], [0.211, 0.779, 10.35], [2.336, 0.606, 7.756], [2.451, 10.193, 16.309], [7.866, 4.524, 6.037], [5.877, 10.136, 11.099], [9.377, 0.523, 6.591], [7.292, 7.122, 6.029], [1.704, 3.716, 6.142], [3.676, 7.601, 5.289], [1.979, 0.696, 6.161], [1.414, 9.643, 12.267], [10.477, 5.9, 15.364], [3.804, 6.419, 7.468], [4.608, 0.813, 9.102], [7.271, 7.289, 13.196], [5.355, 2.385, 11.111], [8.884, 2.026, 6.138], [8.414, 7.812, 9.006], [9.402, 3.874, 8.048], [4.685, 5.792, 8.66], [0.396, 0.261, 6.013], [1.663, 3.414, 10.515], [3.525, 0.593, 11.638], [2.661, 4.949, 5.579], [9.754, 5.168, 8.952], [0.123, 4.007, 5.78], [8.236, 6.16, 12.561], [7.283, 10.212, 11.952], [6.641, 4.754, 10.868], [7.694, 7.189, 10.321], [7.172, 8.71, 6.461], [6.698, 3.246, 11.596], [7.483, 7.214, 14.783], [8.358, 9.813, 6.092], [4.127, 9.036, 5.968], [3.829, 6.07, 5.886], [2.122, 2.226, 5.585], [4.503, 6.907, 11.627], [4.926, 0.892, 10.714], [5.762, 9.239, 5.795], [9.688, 8.771, 9.296], [0.155, 2.443, 12.906], [7.54, 2.889, 17.233], [8.776, 8.015, 16.905], [3.857, 9.465, 22.177], [0.356, 5.584, 23.657], [2.104, 1.629, 23.28], [0.287, 7.393, 16.516], [7.353, 4.221, 22.187], [5.61, 5.778, 19.565], [2.106, 6.881, 23.285], [9.095, 5.631, 21.705], [7.357, 8.029, 23.711], [9.093, 0.381, 21.693], [0.355, 8.027, 23.707], [3.792, 9.658, 20.091], [0.355, 4.218, 22.182], [7.469, 9.836, 20.136], [10.356, 6.827, 18.731], [3.966, 1.398, 18.965], [5.608, 8.351, 21.896], [9.192, 10.439, 18.16], [2.104, 5.63, 21.701], [2.314, 3.694, 19.024], [7.161, 6.66, 16.794], [7.353, 2.776, 23.709], [7.355, 9.467, 22.177], [9.102, 3.105, 21.893], [1.69, 5.576, 19.171], [9.104, 8.351, 21.893], [0.354, 9.466, 22.178], [7.35, 0.334, 23.651], [0.197, 4.553, 20.171], [1.401, 4.571, 15.677], [0.462, 9.39, 20.031], [9.101, 1.63, 23.279], [5.603, 3.104, 21.895], [1.993, 0.081, 19.606], [5.606, 5.633, 21.703], [5.848, 9.554, 18.1], [1.998, 0.244, 14.863], [9.083, 5.071, 19.092], [5.626, 2.835, 16.655], [3.856, 0.331, 23.65], [2.107, 3.102, 21.89], [0.355, 2.774, 23.702], [8.902, 1.093, 19.625], [5.602, 0.382, 21.691], [3.856, 8.026, 23.707], [7.35, 4.511, 20.006], [2.105, 8.351, 21.893], [8.043, 4.859, 17.167], [5.607, 6.88, 23.289], [8.07, 2.35, 15.416], [4.107, 3.106, 18.054], [5.603, 1.627, 23.28], [4.078, 3.201, 13.617], [3.624, 6.512, 19.126], [0.347, 0.334, 23.65], [5.568, 0.273, 19.589], [2.622, 3.191, 16.686], [0.844, 2.647, 17.926], [7.457, 6.851, 18.879], [10.459, 8.528, 14.896], [0.288, 2.803, 15.825], [7.352, 5.584, 23.667], [9.104, 6.882, 23.289], [3.852, 2.774, 23.709], [3.855, 4.218, 22.184], [2.102, 0.379, 21.697], [1.779, 0.529, 17.557], [3.855, 5.584, 23.659], [4.688, 4.087, 19.709], [2.265, 2.509, 12.479], [8.389, 9.37, 15.086], [7.03, 0.788, 13.085], [9.994, 2.626, 10.945], [9.187, 2.843, 18.515], [9.722, 2.116, 14.513], [0.293, 4.55, 17.718], [5.498, 5.673, 17.483], [1.904, 6.108, 17.119], [6.954, 1.688, 18.923], [8.975, 8.533, 19.127], [2.135, 8.602, 16.618], [3.53, 5.54, 15.12], [0.71, 9.865, 13.912], [3.604, 8.244, 11.87], [0.557, 1.563, 19.652], [7.715, 8.854, 12.873], [6.05, 2.082, 14.45], [3.806, 6.908, 16.903], [9.649, 0.321, 14.209]]}, "structure_after_r2SCAN": {"cell_angstrom": [10.5, 10.5, 29.0], "elements": "O O Si O O O O Si O O O Si O O O Si O Si Si O O O O O O O Si O Si Si O O O Si O O Si O Si O Si O O O O Si O O Si O Si O O O O Si O O Si O O Si Si O O Si Si O Si Si O O O Hf O Hf O Hf Hf Hf Hf Hf O O O O O Hf O O O O O O O Hf O Hf O Hf O Hf O O Hf O Hf O Hf O O O Hf O O O O Hf O O O O O Hf O Hf Hf O O O Hf O Hf O O O O Hf O Hf O O O O Lu Lu O Lu O Ga O O O O Lu O O Ga O O O Lu Lu O", "tags": "01110110011110011111010011011001010100000110011000001100011110110000110111122212122222121112121122212221112212111122212212121121121111112222212111111111111111111111", "positions_angstrom": [[8.967, 6.445, 8.331], [5.891, 7.243, 12.459], [3.582, 4.918, 13.606], [4.847, 6.81, 9.949], [9.405, 0.626, 8.218], [6.886, 3.53, 12.996], [9.26, 4.947, 10.476], [9.169, 3.607, 6.462], [5.308, 5.463, 5.504], [7.99, 2.521, 10.775], [4.167, 10.876, 15.849], [7.906, 5.744, 11.018], [3.915, 5.684, 12.211], [7.286, 8.563, 8.095], [1.901, 3.538, 7.744], [5.516, 10.06, 16.316], [8.344, 10.388, 10.67], [2.058, 4.295, 9.179], [9.614, 10.366, 9.654], [2.712, 9.527, 9.802], [4.008, 9.13, 7.584], [3.647, 4.673, 9.265], [6.119, 5.39, 7.936], [0.86, 5.498, 9.005], [6.72, 10.919, 15.718], [5.565, 8.507, 15.829], [3.455, 10.267, 8.58], [1.979, 4.512, 13.532], [2.778, 9.604, 11.413], [6.698, 5.622, 6.385], [3.082, 10.198, 5.422], [0.242, 0.73, 10.36], [2.336, 0.606, 7.756], [2.532, 10.703, 15.957], [7.866, 4.524, 6.037], [5.872, 10.168, 11.078], [9.377, 0.523, 6.591], [7.292, 7.122, 6.029], [1.704, 3.716, 6.142], [3.676, 7.601, 5.289], [1.979, 0.696, 6.161], [1.432, 9.648, 12.233], [10.566, 6.39, 15.095], [3.804, 6.419, 7.468], [4.608, 0.813, 9.102], [7.359, 7.372, 13.08], [5.375, 2.4, 11.082], [8.884, 2.026, 6.138], [8.414, 7.812, 9.006], [9.402, 3.874, 8.048], [4.685, 5.792, 8.66], [0.396, 0.261, 6.013], [1.685, 3.395, 10.484], [3.538, 0.626, 11.624], [2.661, 4.949, 5.579], [9.754, 5.168, 8.952], [0.123, 4.007, 5.78], [8.255, 6.145, 12.534], [7.295, 10.255, 11.871], [6.649, 4.777, 10.762], [7.71, 7.199, 10.322], [7.172, 8.71, 6.461], [6.751, 3.255, 11.44], [7.563, 7.404, 14.654], [8.358, 9.813, 6.092], [4.127, 9.036, 5.968], [3.829, 6.07, 5.886], [2.122, 2.226, 5.585], [4.571, 7.009, 11.55], [4.918, 0.917, 10.699], [5.762, 9.239, 5.795], [9.693, 8.764, 9.295], [0.168, 2.71, 12.791], [7.578, 3.366, 17.054], [8.803, 8.466, 16.707], [3.912, 9.911, 21.901], [0.411, 6.03, 23.381], [2.16, 2.075, 23.005], [0.337, 7.849, 16.29], [7.408, 4.667, 21.911], [5.638, 6.263, 19.332], [2.161, 7.327, 23.009], [9.151, 6.078, 21.43], [7.413, 8.475, 23.436], [9.148, 0.827, 21.418], [0.41, 8.473, 23.432], [3.824, 10.125, 19.847], [0.41, 4.664, 21.907], [7.503, 10.271, 19.846], [10.419, 7.282, 18.513], [4.028, 1.862, 18.7], [5.663, 8.797, 21.621], [9.294, 10.901, 17.93], [2.159, 6.076, 21.426], [2.374, 4.193, 18.789], [7.236, 7.085, 16.63], [7.408, 3.222, 23.434], [7.41, 9.913, 21.902], [9.157, 3.551, 21.618], [1.752, 6.061, 18.936], [9.16, 8.797, 21.618], [0.409, 9.912, 21.903], [7.405, 0.78, 23.376], [0.268, 4.98, 19.91], [1.412, 5.013, 15.488], [0.538, 9.821, 19.762], [9.156, 2.076, 23.004], [5.659, 3.55, 21.62], [2.051, 0.527, 19.325], [5.662, 6.079, 21.428], [5.602, 9.867, 17.897], [2.011, 0.8, 14.505], [9.14, 5.533, 18.903], [5.671, 3.29, 16.456], [3.912, 0.777, 23.374], [2.162, 3.548, 21.615], [0.411, 3.22, 23.427], [8.957, 1.546, 19.375], [5.658, 0.828, 21.416], [3.911, 8.472, 23.432], [7.385, 4.93, 19.738], [2.161, 8.798, 21.617], [8.128, 5.326, 16.971], [5.662, 7.326, 23.014], [8.098, 2.746, 15.283], [4.144, 3.589, 17.825], [5.658, 2.073, 23.004], [4.166, 3.378, 13.61], [3.683, 6.987, 18.865], [0.402, 0.78, 23.374], [5.607, 0.704, 19.326], [2.641, 3.623, 16.483], [0.883, 3.123, 17.721], [7.508, 7.308, 18.715], [10.406, 8.981, 14.735], [0.296, 3.24, 15.644], [7.407, 6.03, 23.392], [9.159, 7.328, 23.014], [3.907, 3.22, 23.434], [3.91, 4.664, 21.908], [2.157, 0.825, 21.422], [1.872, 0.969, 17.248], [3.91, 6.03, 23.383], [4.724, 4.564, 19.484], [2.296, 2.552, 12.64], [8.312, 9.75, 14.814], [7.045, 0.708, 13.126], [10.048, 2.636, 10.822], [9.235, 3.309, 18.308], [9.714, 2.501, 14.382], [0.342, 5.021, 17.47], [5.552, 6.128, 17.247], [1.957, 6.609, 16.886], [7.001, 2.096, 18.66], [9.051, 8.99, 18.882], [2.244, 9.097, 16.198], [3.585, 5.848, 14.934], [0.664, 10.257, 13.725], [3.662, 8.321, 11.85], [0.623, 2.0, 19.405], [7.847, 8.895, 12.686], [6.075, 2.265, 14.397], [3.878, 7.335, 16.598], [9.625, 0.713, 14.042]]}, "run_times": ["melt and quench of 2 cells with the learned potential PET-MAD, 64 runs (164 atoms): 2,304 to 6,166 s each on 4 vCPUs (AMD EPYC, Intel Xeon).", "r²SCAN relaxation, 128 runs (164 atoms): 111 to 1,505 s each on 16 vCPUs (AMD EPYC, Intel Xeon).", "HSE06 single point, 4 runs (164 atoms): 470 to 1,416 s each on 16 vCPUs (AMD EPYC, Intel Xeon)."]}